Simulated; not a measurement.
{"property": "hyperfine couplings of a paramagnetic defect, as ESR and ENDOR would see them", "host": "zinc-blende GaAs", "formula": "GaAs", "defect": "an interstitial Ni", "symbol": "Ni_i", "charge": 1, "spin_S": "1/2", "method": "HSE06 in the plane-wave PAW program VASP 6.6.1 (a patched build), in a supercell at a fixed spin. The starting structure and the spin came from an earlier search over sites, shapes and spins, in r²SCAN and HSE06 in our DFT code.", "no_result": "Its calculation didn't finish. So it has no couplings here, which says nothing of the real defect's.", "run_times": ["an HSE06 relaxation and hyperfine couplings in VASP, with no result as it passed its time limit: 60,004 s on 32 vCPUs (AMD EPYC)."]}